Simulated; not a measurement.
{"formula": "ScZrAu2", "space_group": "P4/mmm", "property": "electric field gradients and quadrupole couplings", "method": {"name": "r²SCAN", "program": "dft", "known_error": "These runs use the DFT code's usual PAW data, as the ground state did."}, "notes": ["The gradients are for atoms at rest. Vzz is the tensor's principal value of largest size. A coupling is the size of eQVzz/h, for the isotope's tabulated quadrupole moment Q (Stone, IAEA, INDC(NDS)-0833, 2021).", "Spin–orbit coupling is left out, which can move the gradients at and beside Au. In our tests it moved some heavy elements' by next to nothing, and Bi's in Bi₂Se₃ by over half.", "The gradients are those of the magnetic state, whose order, uneven filling of the orbitals or slight distortion can give a site a gradient or an asymmetry that the structure's symmetry forbids. Where it makes a site's atoms differ, the largest is given. An NQR line leaves out the hyperfine field of that order, which would split it.", "The remaining notes are on the crystal's structure and ground state.", "r²SCAN can give a metal moments that are too large, or that the real one lacks, and can choose the wrong order."], "caution": "Some of these results are doubtful; see the notes after them.", "structure": {"cell": {"a": 3.315, "c": 7.135}, "sites": [["Sc", "1a", 0, 0, 0], ["Zr", "1b", 0, 0, 0.5], ["Au", "2h", 0.5, 0.5, 0.2318]], "relaxed_in": "r²SCAN", "starting_structure": "a calculated one from the Alexandria database"}, "values": {"sites": {"Sc": {"Vzz_1e21_V_per_m2": 0.84, "asymmetry": 0.0, "isotope": "45Sc", "quadrupole_coupling_size_MHz": 4.48, "highest_NQR_line_MHz": 0.96}, "Zr": {"Vzz_1e21_V_per_m2": 1.3, "asymmetry": 0.0, "isotope": "91Zr", "quadrupole_coupling_size_MHz": 5.55, "highest_NQR_line_MHz": 1.66}, "Au": {"Vzz_1e21_V_per_m2": -9.4, "asymmetry": 0.0, "Vzz_axis": "along c", "isotope": "197Au", "quadrupole_coupling_size_MHz": 124, "highest_NQR_line_MHz": 62.2}}}, "ground_state": {"method": "r²SCAN", "program": "dft", "energy_above_hull_meV_per_atom": 43, "magnetic_order": "ferromagnetic", "kind_of_order_is_decided_in_this_method": false}, "notes_on_the_results": {"notes": ["By Löwdin's projections in the DFT code, Au's d orbitals hold 9.57 electrons, and dxy + dx²−y² − (dxz + dyz)/2 − dz² is +0.02, with z along the axis of Vzz. These counts move charge from anions to cations, so they compare only between sites with like neighbours, and to about 0.03 electron. A positive imbalance makes Vzz more positive, but uneven p orbitals, which aren't counted, often outweigh it.", "The gradient at Au is less sure than the known error says. Those of linear gold(I) were 11 to 38% too small, and those of square-planar gold(III) up to 1.9 mm/s off, most of all where the measured one is near zero.", "At Sc and Zr, a coarser mesh of k-points may change the gradient by up to a quarter, or by 0.04 × 10²¹ V/m² where it is small.", "The remaining notes are on the crystal's structure and ground state.", "Another structure of this formula, one built by analogy with a form of ScZrSi₂, in space group Amm2, lies 30 meV per atom below the crystal.", "The magnetic order is undecided, since the lowest states are too close to rank with confidence."]}, "run_times": {"this_property": ["r²SCAN single point with electric field gradients (4 atoms, 12,672 k-points, spin-polarised): 43 s on 16 vCPUs (Intel Xeon).", "r²SCAN single point with electric field gradients on a coarser k-mesh as a check (4 atoms, 5,054 k-points, spin-polarised): 2.8 min on 4 vCPUs (Intel Xeon).", "r²SCAN single point, 2 runs (4 atoms, 2,700 k-points, spin-polarised): 1.7 to 2.8 min each on 4 vCPUs (Intel Xeon).", "Together these used 41 vCPU-minutes."]}}